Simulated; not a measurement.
{"formula": "C6H2CdN2O4", "space_group": "P2_1/c", "property": "band gap", "method": {"name": "HSE06, without phonons or spin–orbit coupling, but for the values that name the coupling", "program": "dft", "known_error": "In our tests on crystals other than halides to which it gave 4 to 6 eV, HSE06 missed 14 measured band gaps by 0.4 eV on average, nearly always too narrow, and 28 edges of absorption by as much, either way."}, "notes": ["HSE06's band edges were sought on its k-mesh, at points where the ground state's bands lie at or near their edges, and where its own levels pointed to a narrower gap. So a place that symmetry doesn't fix is usually taken from those bands, and is only rough.", "Coordinates of k are in the reciprocal axes of the conventional cell.", "The remaining notes are on the crystal's structure and ground state.", "Another structure of this formula may hold other molecules, as an isomer does, and then isn't a form of the same compound."], "structure": {"cell": {"a": 10.48, "b": 7.744, "c": 8.597, "beta": 113.17}, "sites": [["Cd", "4e", 0.1423, 0.1386, 0.4664], ["C", "4e", 0.0857, 0.7405, 0.4016], ["C", "4e", 0.221, 0.7342, 0.8813], ["C", "4e", 0.2592, 0.0559, 0.8642], ["C", "4e", 0.2956, 0.63, 0.3507], ["C", "4e", 0.3692, 0.5414, 0.8377], ["C", "4e", 0.4402, 0.6777, 0.8028], ["O", "4e", 0.0052, 0.6262, 0.317], ["O", "4e", 0.0637, 0.6539, 1.0012], ["O", "4e", 0.2338, 0.097, 0.9903], ["O", "4e", 0.2609, 0.1592, 0.7523], ["N", "4e", 0.262, 0.5708, 0.8802], ["N", "4e", 0.4051, 0.6585, 0.3116], ["H", "4e", 0.3965, 0.0918, 0.329], ["H", "4e", 0.4723, 0.1521, 0.7316]], "relaxed_in": "r²SCAN+rVV10", "starting_structure": "a measured one from the Crystallography Open Database"}, "values": {"band_gap_eV": 4.17, "gap_type": "indirect", "valence_top_at": "zone-boundary point k = (0.5, 0, 0)", "conduction_bottom_at": "near k = (0, 0.42, 0)", "least_direct_gap_eV": 4.25, "least_direct_gap_at": "zone-boundary point k = (0.5, 0, 0)", "band_gap_with_spin_orbit_eV": 4.16}, "ground_state": {"method": "r²SCAN+rVV10", "program": "dft", "energy_above_hull_meV_per_atom": 225, "band_gap_eV": 3.05, "magnetic_order": "none"}, "notes_on_the_results": {"notes": ["The gap with spin–orbit coupling is HSE06's, less the 0.01 eV that the coupling takes from the gap in r²SCAN on this structure.", "The remaining notes are on the crystal's structure and ground state.", "Its volume ends 5% smaller than in the measured structure from which it began. The calculation leaves out thermal and zero-point expansion.", "Another structure of this formula, a measured one (COD 2016929) in space group P2_1/c too but with its atoms arranged differently, lies 23 meV per atom below the crystal."]}, "run_times": {"this_property": ["HSE06 single point with band energies (60 atoms, 12 k-points, bands at 9 k-points): 88 s on 16 vCPUs (AMD EPYC).", "r²SCAN single point, 2 runs (60 atoms): 10 s (16 k-points) and 26 s (72 k-points) on 16 vCPUs.", "r²SCAN single point with band energies, 3 runs (60 atoms, 16 k-points): from 11 s (bands at 34 k-points) to 16 s (bands at 57 k-points) on 16 vCPUs (AMD EPYC), summing to 38 s.", "r²SCAN+SOC single point with band energies (60 atoms, 16 k-points, with a search for the band edges over many further k-points): 30 s on 16 vCPUs (AMD EPYC).", "Together these used 51 vCPU-minutes.", "Of these, the runs added for a study of the band edges with spin–orbit coupling (methods run: r²SCAN, r²SCAN+SOC) used 28 vCPU-minutes.", "A calculation may also rest on runs that weren't added for it."]}}